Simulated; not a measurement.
{"formula": "BaSr3Zr4Se12", "space_group": "Pm", "property": "effective masses", "method": {"name": "r²SCAN+rVV10 without spin–orbit coupling or phonons, as the bare bands' conductivity masses, averaged over each edge's carriers at 300 K", "program": "The DFT code and BoltzTraP2 26.3.1"}, "notes": ["A carrier's mass is the harmonic mean over directions.", "The distance to the next band is the least at one k-point, among the states within 0.1 eV of the edge."], "caution": "Some of these results are doubtful; see the notes after them.", "values": {"electron_mass_mₑ": 0.63, "electron_masses_by_direction_mₑ": {"along b": 0.33, "at 6° from a": 0.94, "at 6° from the normal to the ab plane": 1.6}, "electron_density_of_states_mass_mₑ": 0.77, "effective_density_of_conduction_states_at_300_K_per_cm3": 1.7e+19, "conduction_bottom_at": "Γ", "distance_to_the_next_conduction_band_eV": 0.04, "hole_mass_mₑ": 0.5, "hole_masses_by_direction_mₑ": {"at 2° from the normal to the bc plane": 0.31, "along b": 0.48, "at 2° from c": 1.6}, "hole_density_of_states_mass_mₑ": 0.56, "effective_density_of_valence_states_at_300_K_per_cm3": 1e+19, "valence_top_at": "Γ", "distance_to_the_next_valence_band_eV": 0.06}, "structure": {"cell": {"a": 8.974, "b": 3.983, "c": 14.623, "beta": 90.08}, "sites": [["Ba", "1a", 0.0009, 0, 0.0008], ["Sr", "1a", 0.4959, 0, 0.8529], ["Sr", "1b", 0.3735, 0.5, 0.4988], ["Sr", "1b", 0.8696, 0.5, 0.3549], ["Zr", "1a", 0.2635, 0, 0.2401], ["Zr", "1a", 0.7625, 0, 0.6191], ["Zr", "1b", 0.105, 0.5, 0.7302], ["Zr", "1b", 0.5957, 0.5, 0.1191], ["Se", "1a", 0.1415, 0, 0.3991], ["Se", "1a", 0.2729, 0, 0.6601], ["Se", "1a", 0.4037, 0, 0.0711], ["Se", "1a", 0.6427, 0, 0.4583], ["Se", "1a", 0.7653, 0, 0.1889], ["Se", "1a", 0.9164, 0, 0.7822], ["Se", "1b", 0.0911, 0.5, 0.174], ["Se", "1b", 0.2327, 0.5, 0.8886], ["Se", "1b", 0.4542, 0.5, 0.2868], ["Se", "1b", 0.5945, 0.5, 0.6892], ["Se", "1b", 0.713, 0.5, 0.9582], ["Se", "1b", 0.9505, 0.5, 0.568]], "relaxed_in": "r²SCAN+rVV10", "starting_structure": "a calculated one from the Materials Project"}, "ground_state": {"method": "r²SCAN+rVV10", "program": "dft", "energy_above_hull_meV_per_atom": 0, "magnetic_order": "none"}, "notes_on_the_results": {"notes": ["The gap of these bands, 0.45 eV, is well under HSE06's with spin–orbit coupling, 0.77, so their edges may be other states than the real ones, or have other shapes.", "The remaining notes are on the crystal's structure and ground state.", "In r²SCAN+rVV10, a gap as narrow as this crystal's is often half the real one, or less."], "on_the_method": {"known_error": "These bands' gap is far from HSE06's, which our tests don't cover, and a light band's mass can then be off by a factor of two or more."}}, "run_times": {"this_property": ["r²SCAN+rVV10 single point with band energies, 6 runs (20 atoms, 48 k-points): from 25 s (bands at 39 k-points) to 3.4 min (bands at 320 k-points) on 16 vCPUs (AMD EPYC), summing to 11 min.", "BoltzTraP2, band interpolation and Boltzmann transport (20 atoms, 6 bands, 435 irreducible k-points): 19 s on 4 vCPUs (AMD EPYC).", "Together these used 2.8 vCPU-hours."]}}